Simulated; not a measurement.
{"formula": "GdRu4Sn6", "space_group": "I-42m", "property": "magnetic ground state among collinear orders", "method": {"name": "r²SCAN", "program": "dft", "known_error": "On compounds whose moments are Gd's in our tests, it told rightly whether a magnet has a net moment or is an antiferromagnet in 74 of 88, and gave a net moment to 14 of the 68 antiferromagnets. Its competing phases and elements may have used one too. Put on one zero, their energies agreed within 0.13 meV per atom in nine of ten, but about one magnetic run in fifty ended in another state."}, "notes": ["The moments are spins alone, and a site's is that within a sphere whose radius is about 0.4 of its atom's shortest bond.", "The values with spin–orbit coupling rest on a further run, with no atom moved and the spins started along c. All the others leave it out.", "r²SCAN can choose the wrong magnetic order in a metal."], "caution": "Some of these results are doubtful; see the notes after them.", "structure": {"cell": {"a": 6.876, "c": 9.801}, "sites": [["Gd", "2a", 0, 0, 0], ["Ru", "8i", 0.1737, 0.1737, 0.4224], ["Sn", "4c", 0, 0.5, 0], ["Sn", "8i", 0.175, 0.175, 0.7058]], "relaxed_in": "r²SCAN", "starting_structure": "a calculated one from the Materials Project"}, "values": {"magnetic_order": "antiferromagnetic", "kind_of_order_is_decided_in_this_method": false, "net_moment_μB_per_formula_unit": 0.0, "site_moments_μB": {"Gd": [7.11, -7.11], "Ru": [0.05, -0.05, 0.02, -0.02]}, "with_spin_orbit": {"sizes_of_spin_moments_μB": {"Gd": 7.08}}, "without_it_on_the_same_k_points": {"sizes_of_spin_moments_μB": {"Gd": 7.11}}, "list_of_orders": [{"order": "the ground state's order (spins opposed in all of the Gd–Gd pairs at 6.88 Å and half at 6.90 Å)", "energy_meV_per_magnetic_atom": -4.3}, {"order": "spins opposed in none of the Gd–Gd pairs at 6.88 Å and all at 6.90 Å", "energy_meV_per_magnetic_atom": -3.3}, {"order": "spins opposed in half of the Gd–Gd pairs at 6.88 Å and half at 6.90 Å", "energy_meV_per_magnetic_atom": -1.6}, {"order": "parallel spins", "energy_meV_per_magnetic_atom": 0}]}, "ground_state": {"method": "r²SCAN", "program": "dft", "energy_above_hull_meV_per_atom": 0}, "notes_on_the_results": {"notes": ["By their coarse meshes of k-points, the list's energies can be several meV off.", "The magnetic order is undecided, since the lowest states are too close to rank with confidence. One of them has a net moment of 7.1 μB per formula unit, and the values are for another. Spins are opposed in all of the Gd–Gd pairs at 6.88 Å and in half at 6.90 Å. The spins form alternating (110) layers, 4.9 Å apart. With its spins parallel, the net moment is 7.13 μB per formula unit, which counts the spin outside the spheres too.", "This is the lowest state found from four collinear starts. The list's distances and energies, per Gd, are from rougher runs with fewer k-points, on the structure relaxed from parallel spins. With the full k-points, and relaxed only where that promised a gain, this state lies 3.7 meV per Gd below parallel spins. Relaxing this order promised next to no gain, so its structure is the one to which the parallel start relaxed."]}}